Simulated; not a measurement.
{"formula": "Ca2Rh5B4", "space_group": "Fmmm", "property": "pair of antisites", "of": {"defect": "B and Rh on each other's sites", "charge": 0}, "method": {"name": "r²SCAN supercell, relaxed in a fixed cell", "program": "dft", "known_error": "It wasn't checked against measurement; in our tests larger cells changed it by up to 0.52 eV, and may change it by more where the two atoms aren't neighbours or leave their sites."}, "notes": ["Two nearby atoms of unlike elements, from among B, Ca and Rh, were exchanged in a supercell of 66 atoms that repeats every 9.8 Å, and all atoms were relaxed in the fixed cell.", "An element's sites are numbered in the order in which the structure lists them."], "structure": {"cell": {"a": 5.471, "b": 9.772, "c": 11.2}, "sites": [["Ca", "8i", 0, 0, 0.3574], ["Rh", "4a", 0, 0, 0], ["Rh", "8e", 0.25, 0.25, 0], ["Rh", "8f", 0.25, 0.25, 0.25], ["B", "16m", 0, 0.1612, 0.1303]], "relaxed_in": "r²SCAN", "starting_structure": "a measured one from the Crystallography Open Database"}, "values": {"energy_to_exchange_two_nearby_atoms_eV": 2.45}, "ground_state": {"method": "r²SCAN", "program": "dft", "energy_above_hull_meV_per_atom": 4, "magnetic_order": "none"}, "notes_on_the_results": {"notes": ["The cheapest pair that stays exchanged is B–Rh1 (2.15 Å), whose exchange takes 2.45 eV.", "The mean distance to the atoms that were nearest to each site goes from 2.14 to 2.56 Å with Rh on B's site (1 B and 4 Rh, which end at 1.94 to 2.81 Å) and from 2.15 to 2.01 Å with B on Rh1's site (1 Rh and 3 B, which end at 1.62 to 2.65 Å). Those atoms are each site's nearest before the swap, and needn't be so afterwards. The distances that shorten by 0.4 Å or more, to under 3.6 Å, are 1 B–Rh from 3.15 to 2.12 Å, 1 B–B from 2.15 to 1.62 Å, 2 B–Rh from 2.80 to 2.21 Å, 2 Rh–Rh from 4.49 to 3.56 Å, 2 B–Rh from 3.96 to 3.43 Å and 1 B–Rh from 4.30 to 3.55 Å. In all, 1 B and 1 Rh move by 0.8 to 1.0 Å.", "A learned potential (PET-OMat) gave DFT its first guesses, and found no other low minimum by pushing the atoms around this pair, leaving aside any in which it goes back. Also relaxed: B–Rh2 (4.49 Å) from a pushed guess, 2.28 eV higher; B–Rh2 (4.49 Å) from its first guess, 2.48 eV higher; B–Ca (4.39 Å), 2.49 eV higher; Ca–Rh2 (5.04 Å), 2.62 eV higher; B–Rh2 (4.44 Å), 3.00 eV higher. Part of that comparison is only on the relaxation's coarser k-points. B–Ca (3.16 Å), B–Ca (2.99 Å), B–Rh2 (2.18 Å), Ca–Rh2 (3.22 Å) and B–Ca (3.31 Å) don't count, since on relaxing one of the two atoms goes back to its own site. Further pairs were relaxed only with that potential, which puts B–Rh3 (2.10 Å), Ca–Rh1 (3.17 Å), Ca–Rh3 (3.05 Å) and 3 more higher, though it can misrank them."]}, "run_times": {"this_property": ["The learned potential PET-OMat, relaxations of a supercell with an antisite pair, 2 runs (66 atoms): 63 s (9 defect positions) and 97 s (7 defect positions) on 16 vCPUs (AMD EPYC).", "r²SCAN relaxation in a fixed cell, 13 runs (66 atoms, 3×3×3 k-mesh): from 52 s (4 steps) to 4.8 min (24 steps) on 16 vCPUs, summing to 29 min.", "r²SCAN single point, 25 runs: from 46 s (11 atoms, 1,080 k-points) to 4.7 min (66 atoms, 180 k-points) on 16 vCPUs, summing to 51 min.", "r²SCAN single point (11 atoms, 162 k-points): 11 s on 4 vCPUs (AMD EPYC).", "Together these used 22 vCPU-hours.", "Its runs, timed or not, include those on the perfect crystal."]}}